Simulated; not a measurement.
{"formula": "Hf2ZrNi4Bi2Sb2", "space_group": "I-42m", "property": "orbital make-up of the electronic states", "method": {"name": "r²SCAN, with Löwdin's projections of the states", "program": "our DFT code", "known_error": "In our tests on 61 crystals, our DFT code and VASP agreed within 0.05 eV on a centre and 1 point on a share nine times in ten, but another choice of orbitals often changes a share by 10 to 60% of itself, and typically moves a centre by 0.1 eV, or by 0.3 for an early metal's d and 0.7 for a metal's p."}, "notes": ["Our DFT code projects the states on free atoms' orbitals, made orthogonal by Löwdin's method, and our own script averages over energy, so counts and shares are approximate.", "A shell's centre is the mean energy of the middle 80% of its filled states, over all its element's atoms, and its marks are the means around their 10% and 90% points. Its count includes its share of the bonds, so a formally empty shell has one too.", "The shares of the highest filled and the lowest empty state are means over any states that are degenerate with them. Those within 0.3 eV can differ, since a flatter band nearby can outweigh that state.", "The rest of the states lies in shells that aren't named, such as most elements' outer s, or in no orbital, as between the atoms. Most metals' empty p shells aren't projected on, so their neighbours' counts and shares take in part of that weight.", "These states are calculated without spin–orbit coupling, which would split Bi 6p, Hf 5d and Sb 5p."], "caution": "The crystal's structure or ground state is in some doubt; see the notes after the results.", "values": {"filled_shells": {"Hf 5d": {"electrons_per_atom": 3.1, "centre_eV": -2.46, "lower_mark_eV": null, "upper_mark_eV": -0.5}, "Zr 4d": {"electrons_per_atom": 3.2, "centre_eV": -2.2, "lower_mark_eV": -5.6, "upper_mark_eV": -0.4}, "Ni 3d": {"electrons_per_atom": 8.9, "centre_eV": -1.96, "lower_mark_eV": -3.2, "upper_mark_eV": -1.0}, "Bi 6s": {"electrons_per_atom": 1.6, "centre_eV": -11.5, "lower_mark_eV": -12.1, "upper_mark_eV": -8.0}, "Bi 6p": {"electrons_per_atom": 3.6, "centre_eV": -3.3, "lower_mark_eV": -5.3, "upper_mark_eV": -0.7}, "Sb 5s": {"electrons_per_atom": 1.6, "centre_eV": -9.74, "lower_mark_eV": -10.0, "upper_mark_eV": -6.7}, "Sb 5p": {"electrons_per_atom": 3.8, "centre_eV": -2.96, "lower_mark_eV": -5.1, "upper_mark_eV": -0.7}}, "shares_within_0.3_eV_of_the_valence_band_top_percent": {"Hf 5d": 29, "Ni 3d": 25, "Zr 4d": 16, "Sb 5p": 15, "Bi 6p": 8, "the rest": 6}, "shares_within_0.3_eV_of_the_conduction_band_bottom_percent": {"Ni 3d": 36, "Hf 5d": 28, "Zr 4d": 14, "Bi 6p": 9, "Sb 5p": 7, "Sb 5s": 1, "the rest": 5}, "shares_of_the_highest_filled_state_percent": {"Hf 5d": 52, "Ni 3d": 24, "Sb 5p": 10, "Zr 4d": 9, "the rest": 5}, "shares_of_the_lowest_empty_state_percent": {"Ni 3d": 42, "Hf 5d": 32, "Bi 6p": 11, "Zr 4d": 6, "Sb 5p": 5, "the rest": 4}}, "structure": {"cell": {"a": 6.141, "c": 11.959}, "sites": [["Hf", "4d", 0, 0.5, 0.25], ["Zr", "2a", 0, 0, 0], ["Ni", "8i", 0.2365, 0.2365, 0.1266], ["Bi", "4e", 0, 0, 0.2692], ["Sb", "4c", 0, 0.5, 0]], "relaxed_in": "r²SCAN", "starting_structure": "a calculated one from the Open Quantum Materials Database"}, "ground_state": {"method": "r²SCAN", "program": "our DFT code", "energy_above_hull_meV_per_atom": 17, "magnetic_order": "none"}, "notes_on_the_results": {"notes": ["Part of Hf 5d lies far down, among the s bands, which pull its lower mark down to −6.7 eV, so that isn't given as a value.", "Energies are from the valence-band top, and states are counted down to −12 eV, or −17 for Hf 5d, Zr 4d, Bi 6s, Bi 6p, Sb 5s and Sb 5p. A shell may have gaps between its marks, so its centre is a mean and needn't be a level. Weight in a distant band can pull a mark far out, and the centre too.", "The remaining notes are on the crystal's structure and ground state.", "Without spin–orbit coupling, a narrow gap in r²SCAN of a compound of Sb, Te, Hg or Tl can be too wide as well as too narrow."]}, "run_times": {"this_property": ["Our DFT code, r²SCAN single point with density of states (11 atoms, 6×6×6 k-mesh, 10×10×10 k-mesh for the density of states): 62 s on 16 vCPUs (AMD EPYC)."]}}